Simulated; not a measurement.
{"formula": "KBiO2", "space_group": "C2/c", "property": "Bader charges", "method": {"name": "r²SCAN, with Bader's analysis of the density", "program": "our DFT code", "known_error": "In our tests on over 100 crystals, our DFT code's and VASP's mean charges of an element differed by 0.01 e in the median, and by about 0.3 e at most, in perchlorates, where our DFT code's match a calculation with all the electrons."}, "notes": ["A Bader charge is not an oxidation state: in a salt it's usually smaller, and in an alloy it also counts how the atoms share the space.", "Our own script averages the atoms' charges, and gives any maximum of the density on a bond between two like atoms of a non-metal or metalloid to those atoms.", "The values leave out spin–orbit coupling."], "caution": "The crystal's structure or ground state is in some doubt; see the notes after the results.", "values": {"mean_charges_e": {"K": 0.84, "Bi": 1.71, "O": -1.27}, "mean_basin_volumes_Å3": {"K": 19.3, "Bi": 23.8, "O": 16.7}}, "structure": {"cell": {"a": 7.855, "b": 7.963, "c": 6.602, "beta": 132.21}, "sites": [["K", "4e", 0, 0.1195, 0.25], ["Bi", "4e", 0, 0.6449, 0.25], ["O", "8f", 0.2167, 0.1854, 0.7768]], "relaxed_in": "r²SCAN", "starting_structure": "a measured one from the Crystallography Open Database"}, "ground_state": {"method": "r²SCAN", "program": "our DFT code", "energy_above_hull_meV_per_atom": 0, "magnetic_order": "none"}, "notes_on_the_results": {"notes": ["The remaining notes are on the crystal's structure and ground state.", "Its cell's c ends 11% longer than in the measured structure from which it began, which is beyond the usual error.", "Without spin–orbit coupling, a wide gap in r²SCAN of an oxide of Bi is typically within about 10% of the measured edge of absorption."]}, "run_times": {"this_property": ["Our DFT code, r²SCAN single point with Bader charges (8 atoms, 252 k-points): 7 s on 4 vCPUs (AMD EPYC)."]}}